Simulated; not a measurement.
{"title": "Co-reactant's ligand exchange, on amorphous SiO₂ with 4.1 OH per nm²: first SiH₃(NiPr₂) binds at O–H and loses NiPr₂ as HNiPr₂; and in this step H₂O replaces the grafted group's H with OH, releasing H₂", "sort": "co-reactant's ligand exchange", "process": "Steps of this sort occur in a co-reactant's half-cycle of atomic layer deposition. These molecules and this surface are one of many combinations that were calculated for comparison, and need not be a working process.", "equation": "O–SiH₃* + H₂O → O–SiH₂(OH)* + H₂", "notation": "A star marks what is bound to the surface. The atoms before a grafted atom count the surface's hydrogens that its ligands have taken, and it may be bonded to more. NiPr₂ is diisopropylamido.", "surface": "amorphous SiO₂ with 4.1 OH per nm², carrying the product of O–H* + SiH₃(NiPr₂) → O–SiH₃* + HNiPr₂. Its Si atom is bonded to one O of the face's own", "molecules": ["SiH₃(NiPr₂), (diisopropylamino)silane (DIPAS)", "H₂O, water", "H₂, hydrogen"], "series": [{"series": "on several surfaces: first SiH₃(NiPr₂) binds at X–H and loses NiPr₂ as HNiPr₂; and in this step H₂O replaces the grafted group's H with OH, releasing H₂", "what_changes": "the surface", "here": "amorphous SiO₂ with 4.1 OH per nm²"}], "method": {"slab": "The slab was cut from a glass that the learned potential PET-MAD-S 1.6 quenched from the melt, and that r²SCAN+rVV10 relaxed to zero stress. Its lower part is held, and the cut bonds there are capped with H or OH. That potential chose which silanols to condense, and annealed the top, and r²SCAN+rVV10 then chose among several forms. This is one patch of 1.5 nm² of one glass, whose sites differ from each other and from other patches'. It has strained small rings, and hollows about 5 Å deep. For this record DFT relaxed all but the 34 held atoms of the slab's 104 (Si₃₀H₁₄O₆₀), in a periodic cell of 12.05 by 12.04 Å at 91° (1.45 nm²) that is 25 Å high.", "dft": "Plane-wave PAW DFT in our DFT code, with a cutoff of 540 eV (around which the plane waves fade out), the Γ point alone, Gaussian smearing of 0.01 eV and a dipole correction. Each gas is one molecule in a box, at the same cutoff. Structures were converged on r²SCAN+rVV10's own forces, to 0.03 eV/Å unless a doubt says otherwise, by our optimiser, in which a learned potential only chooses the next point. Each energy is then a single point with a search for lower electronic states, magnetic ones included. The values in HSE06-D3(BJ), rev-vdW-DF2, RPBE and ωB97M-V are such single points on r²SCAN+rVV10's structures, and not those methods' own minima or saddles. RPBE has no dispersion term, so can put a state that dispersion binds, as it does a large adsorbed molecule, far too high.", "search": "Paths were searched with the potential PET-MAD (PET-MAD-S 1.6, learned from r²SCAN without spin), with D3(BJ) added. From 5 choices of reacting atoms it relaxed 204 poses with the bonds half made, tried to climb from 32 of them to saddles, and drove the bonds from 20 other starts, and found 51 paths, repeats included. The choices were of these sorts: at the grafted Si, with the molecule's hydrogen going straight to the H; at the grafted Si, with the molecule's proton passed on by an OH bonded to one Si. A second learned potential made 185 further searches for saddles and relaxed 200 poses of the adsorbed gas. 5 of the lowest paths were then tried in DFT. The record gives one that runs downhill from the gas if there is one, and otherwise the lowest, preferring those without side reactions. Each saddle has a negative curvature in DFT, and was followed down on both sides. A lower path, or another reaction altogether, may exist. Any barrier between the gas and the path's start wasn't searched for in DFT.", "clusters": "A value “on a cluster” is the slab's in ωB97M-V, plus the named method's less ωB97M-V's on H10O3Si2, which is cut from each structure around the reacting atoms, with H on its 4 cut bonds. A gas is its own cluster. Those runs are our DFT code's, all-electron and scalar-relativistic, with the functionals in x2c-TZVPPall with added diffuse functions, and with no counterpoise correction. CCSD(T) is on restricted Hartree–Fock orbitals, with a frozen core and frozen natural orbitals, in x2c-TZVPPall, and MP2 adds the step to x2c-QZVPPall with diffuse functions, without extrapolating. Whatever the cluster leaves out, such as most of a molecule's binding by dispersion, stays the hybrid's. As a test of the cut, the change from r²SCAN+rVV10 to ωB97M-V in the barrier differs by 0.01 eV between cluster and slab, or 1% of that value.", "zero_point_terms": "They are harmonic, from the vibrations of 11 atoms at and around the reacting bonds, with all the others held. Each is for r²SCAN+rVV10's own states, and needn't suit a method whose value is between others.", "warnings": "The optimiser's points go through the program's interface for dynamics, which can warn of a trajectory's energy whenever the search jumps to an unrelated structure. A real change of electronic state at a given structure shows against its single point, and is then listed as a doubt."}, "known_errors": ["This sort of step missed our check against measurements. Against 4 measured apparent activation energies, of silanes with silica's OH and of water with Al–CH₃, with zero-point terms added, r²SCAN+rVV10 was off by 0.27 eV on average (31% of their mean size), and too low in 2. On the same structures the error was 0.26 eV (30%) in HSE06-D3(BJ), 0.28 eV (33%) in rev-vdW-DF2, 0.48 eV (56%) in RPBE. Of 5 differences over 0.3 eV between those cases, r²SCAN+rVV10 had the right sign in 3, and was off by 0.45 eV (55%) on average. One reference was measured in supercritical CO₂, and one is our slope through two measured rates. No barrier of a metal precursor, or on a nitride, was checked. As a rough test of energies, one molecule's ligand exchanges in r²SCAN+rVV10 released this share of a whole cycle's measured heat, which includes the film's condensation: 72% for Al₂O₃.", "In 97 random steps of this kind, searched with one potential, a second search with twice the tries found a path more than 0.1 eV lower, or one with no barrier, in 16, where barriers averaged 0.9 eV. Three slower ones hadn't ended, and neither search can find a mechanism that wasn't among its routes.", "On our structures, mostly of non-metals, VASP's single points repeated 133 of r²SCAN+rVV10's barriers to 0.008 eV on average (1% of their mean size), and 159 reaction energies to 0.012 eV (1%). A finer k-mesh moved such values by under 0.01 eV on average (under 1%), and by 0.17 eV at most.", "Energies are electronic ones, extrapolated to no smearing, with no zero-point, thermal or entropy terms and no spin–orbit coupling. They hold for this slab and coverage, and the slab's size wasn't varied for this case."], "reacting_bonds": {"site_and_mechanism": "at the grafted Si, with the molecule's proton passed on by an OH bonded to one Si", "bonds_to_form": ["Si101–O105", "H106–O99", "H100–H103"], "bonds_to_break": ["O105–H106", "O99–H100", "Si101–H103"]}, "outcome": "One saddle was found on the path.", "values": [{"quantity": "barrier", "definition": "The energy of the saddle less that of the adsorbed complex. The path itself starts 0.33 eV above the latter, and no barrier between those two was calculated.", "eV": {"r²SCAN+rVV10": 1.08, "CCSD(T) on a cluster": 1.46, "HSE06-D3(BJ)": 1.21, "rev-vdW-DF2": 1.15, "RPBE": 1.46, "ωB97M-V": 1.39}, "agreement": "The slab's 4 methods with dispersion span 0.31 eV, or 29% of r²SCAN+rVV10's value.", "zero_point_term_to_add_eV": {"r²SCAN+rVV10": -0.08}}, {"quantity": "saddle's energy from the gas", "definition": "The energy of the saddle less that of the reactants apart. It's negative where the saddle lies below the gas's level.", "eV": {"r²SCAN+rVV10": 0.41, "CCSD(T) on a cluster": 0.85, "HSE06-D3(BJ)": 0.58, "rev-vdW-DF2": 0.52, "RPBE": 1.13, "ωB97M-V": 0.77}, "agreement": "The slab's 4 methods with dispersion agree on the sign, and span 0.36 eV, or 88% of r²SCAN+rVV10's value. RPBE, without dispersion, has the same sign as r²SCAN+rVV10.", "zero_point_term_to_add_eV": {"r²SCAN+rVV10": 0.02}}, {"quantity": "reverse barrier", "definition": "The energy of the saddle less that of the path's end.", "eV": {"r²SCAN+rVV10": 1.77, "CCSD(T) on a cluster": 2.13, "HSE06-D3(BJ)": 1.79, "rev-vdW-DF2": 1.79, "RPBE": 2.14, "ωB97M-V": 2.03}, "agreement": "The slab's 4 methods with dispersion span 0.26 eV, or 15% of r²SCAN+rVV10's value.", "zero_point_term_to_add_eV": {"r²SCAN+rVV10": 0.06}}, {"quantity": "adsorption energy", "definition": "The energy of the adsorbed complex less that of the reactants apart. It's negative where the gas binds, before it reacts. Only places near the reacting sites were searched.", "eV": {"r²SCAN+rVV10": -0.68, "CCSD(T) on a cluster": -0.61, "HSE06-D3(BJ)": -0.63, "rev-vdW-DF2": -0.63, "RPBE": -0.33, "ωB97M-V": -0.61}, "agreement": "The slab's 4 methods with dispersion agree on the sign, and span 0.07 eV, or 10% of r²SCAN+rVV10's value. RPBE, without dispersion, has the same sign as r²SCAN+rVV10.", "zero_point_term_to_add_eV": {"r²SCAN+rVV10": 0.11}}, {"quantity": "reaction energy", "definition": "The energy of the products apart less that of the reactants apart. It's negative where the step releases energy. The surface after was relaxed from this path's end, and may not be in its lowest form.", "eV": {"r²SCAN+rVV10": -1.33, "CCSD(T) on a cluster": -1.24, "HSE06-D3(BJ)": -1.16, "rev-vdW-DF2": -1.24, "RPBE": -1.02, "ωB97M-V": -1.22}, "agreement": "The slab's 4 methods with dispersion agree on the sign, and span 0.17 eV, or 13% of r²SCAN+rVV10's value. RPBE, without dispersion, has the same sign as r²SCAN+rVV10.", "zero_point_term_to_add_eV": {"r²SCAN+rVV10": -0.08}}, {"quantity": "reaction energy before anything leaves", "definition": "The energy of the path's end less that of the reactants apart.", "eV": {"r²SCAN+rVV10": -1.36, "CCSD(T) on a cluster": -1.27, "HSE06-D3(BJ)": -1.21, "rev-vdW-DF2": -1.28, "RPBE": -1.01, "ωB97M-V": -1.26}, "agreement": "The slab's 4 methods with dispersion agree on the sign, and span 0.15 eV, or 11% of r²SCAN+rVV10's value. RPBE, without dispersion, has the same sign as r²SCAN+rVV10.", "zero_point_term_to_add_eV": {"r²SCAN+rVV10": -0.04}}, {"quantity": "desorption energy of what leaves", "definition": "The energy of the products apart less that of the path's end. It includes the surface's relaxation afterwards, and no barrier to it was searched for.", "eV": {"r²SCAN+rVV10": 0.03, "CCSD(T) on a cluster": 0.03, "HSE06-D3(BJ)": 0.05, "rev-vdW-DF2": 0.03, "RPBE": -0.01, "ωB97M-V": 0.04}, "agreement": "The slab's 4 methods with dispersion agree on the sign, and span 0.02 eV.", "zero_point_term_to_add_eV": {"r²SCAN+rVV10": -0.05}}], "rate_constants": {"about": "log₁₀ of rates in s⁻¹ over one saddle at one site, by harmonic transition-state theory. Each takes its method's energies, and r²SCAN+rVV10's quantum vibrations of the atoms that the zero-point terms cover, with those under 50 cm⁻¹ raised to that. The spread is that of the methods with dispersion. It isn't the whole error, since tunnelling, other paths, anharmonic motion and the other atoms' entropy are left out. None is given where a barrier is too low for the theory, or from a molecule that the method binds by under 3kT. They haven't been checked against measurements, and aren't rates of growth or etching.", "tables": [{"of": "From the gas over the saddle. It's for a free site and an ideal gas at 1 Torr, and holds while adsorbed molecules mostly desorb again. None is given where they would mostly fill the site.", "rates": [{"celsius": 100, "log10_per_second": {"r²SCAN+rVV10": -5.0, "CCSD(T) on a cluster": -11.0, "HSE06-D3(BJ)": -7.4, "rev-vdW-DF2": -6.5, "RPBE": -14.7, "ωB97M-V": -10.0}, "spread_in_decades": 6.0}, {"celsius": 200, "log10_per_second": {"r²SCAN+rVV10": -4.1, "CCSD(T) on a cluster": -8.8, "HSE06-D3(BJ)": -5.9, "rev-vdW-DF2": -5.2, "RPBE": -11.7, "ωB97M-V": -7.9}, "spread_in_decades": 4.7}, {"celsius": 300, "log10_per_second": {"r²SCAN+rVV10": -3.4, "CCSD(T) on a cluster": -7.3, "HSE06-D3(BJ)": -5.0, "rev-vdW-DF2": -4.4, "RPBE": -9.8, "ωB97M-V": -6.7}, "spread_in_decades": 3.9}, {"celsius": 400, "log10_per_second": {"r²SCAN+rVV10": -3.0, "CCSD(T) on a cluster": -6.3, "HSE06-D3(BJ)": -4.3, "rev-vdW-DF2": -3.8, "RPBE": -8.4, "ωB97M-V": -5.7}, "spread_in_decades": 3.3}]}, {"of": "From the adsorbed complex over the saddle. The molecule can desorb instead, so this doesn't rank gases by how readily they react.", "rates": [{"celsius": 100, "log10_per_second": {"r²SCAN+rVV10": -2.9, "CCSD(T) on a cluster": -8.0, "HSE06-D3(BJ)": -4.6, "rev-vdW-DF2": -3.8, "RPBE": -8.0, "ωB97M-V": -7.0}, "spread_in_decades": 5.1}, {"celsius": 200, "log10_per_second": {"r²SCAN+rVV10": -0.2, "CCSD(T) on a cluster": -4.2, "HSE06-D3(BJ)": -1.6, "rev-vdW-DF2": -0.9, "RPBE": -4.2, "ωB97M-V": -3.5}, "spread_in_decades": 4.0}, {"celsius": 300, "log10_per_second": {"r²SCAN+rVV10": 1.5, "CCSD(T) on a cluster": -1.8, "HSE06-D3(BJ)": 0.4, "rev-vdW-DF2": 0.9, "RPBE": -1.8, "ωB97M-V": -1.2}, "spread_in_decades": 3.3}, {"celsius": 400, "log10_per_second": {"r²SCAN+rVV10": 2.7, "CCSD(T) on a cluster": -0.1, "HSE06-D3(BJ)": 1.7, "rev-vdW-DF2": 2.2, "RPBE": -0.1, "ωB97M-V": 0.4}, "spread_in_decades": 2.8}]}]}, "notes": ["A separate search over sites and conformers found no product of this equation alone that lies more than 0.05 eV below this path's."], "states": {"about": "All of these are r²SCAN+rVV10's, unless a key names another method. An atom's number is its place in the cell, and a bonded neighbour is any atom within about 1.3 times the sum of the covalent radii, which at a saddle can be a mere contact. Energies count from the surface before the step, with any arriving gas far away. An imaginary wavenumber is from DFT's curvature along a direction that the optimiser's model gave, so its size is a lower limit. Stiff vibrations are the harmonic ones above 1300 cm⁻¹, of the atoms around the reacting bonds alone. A slab's gap and edges are those of the whole thin slab at its k-points, surface states and underside included, so they aren't the material's own. Where a molecule has no bound empty level, its LUMO is a state of its box. The dipole is the whole cell's, and is positive where its positive end is on top.", "in_order": [{"state": "the surface before the step", "is": "a minimum", "lengths_Å": {"H100–H103": 1.93, "O99–H100": 0.96, "Si101–H103": 1.49}, "stiff_vibrations_per_cm": [2164, 2238, 2270, 3784], "bonded_neighbours_Å": {"O99": "H100 0.96, Si79 1.63", "H100": "O99 0.96", "Si101": "H102 1.47, H104 1.48, H103 1.49, O92 1.64", "H103": "Si101 1.49"}, "bader_charges_e": {"O99": -1.45, "H100": 0.62, "Si101": 2.96, "H103": -0.71}, "gap_eV": {"r²SCAN+rVV10": 6.23, "HSE06-D3(BJ)": 7.35}, "band_edges_from_the_vacuum_eV": {"r²SCAN+rVV10": {"highest_filled": -8.31, "lowest_empty": -2.08}, "HSE06-D3(BJ)": {"highest_filled": -9.21, "lowest_empty": -1.86}}, "dipole_e_Å": -0.62}, {"state": "the arriving gas", "is": "a molecule of H₂O", "lengths_Å": {"O105–H106": 0.96}, "stiff_vibrations_per_cm": [1642, 3811, 3913], "bonded_neighbours_Å": {"O105": "H106 0.96, H107 0.96", "H106": "O105 0.96"}, "bader_charges_e": {"O105": -1.13, "H106": 0.57}, "homo_lumo_gap_eV": {"r²SCAN+rVV10": 7.22, "HSE06-D3(BJ)": 7.97}}, {"state": "the adsorbed complex", "is": "a minimum off the path, the lowest that was found with the gas whole, which may lie at another site", "energy_eV": -0.68, "lengths_Å": {"O105–H106": 0.96, "O105–H100": 1.64, "H107–O92": 1.97}, "stiff_vibrations_per_cm": [1636, 2238, 2252, 2268, 3147, 3661, 3813], "bonded_neighbours_Å": {"O92": "Si71 1.62, Si101 1.66", "H100": "O99 0.99", "O105": "H106 0.96, H107 0.97", "H106": "O105 0.96", "H107": "O105 0.97"}, "bader_charges_e": {"O92": -1.68, "H100": 0.67, "O105": -1.19, "H106": 0.6, "H107": 0.62, "sum over the atoms from the gas": 0.02}, "gap_eV": {"r²SCAN+rVV10": 6.13, "HSE06-D3(BJ)": 7.29}, "dipole_e_Å": -0.73}, {"state": "the path's start", "is": "a minimum", "energy_eV": -0.34, "lengths_Å": {"Si101–O105": 2.91, "H106–O99": 1.99, "H100–H103": 1.81, "O105–H106": 0.97, "O99–H100": 0.96, "Si101–H103": 1.49}}, {"state": "the saddle", "is": "a saddle", "energy_eV": 0.41, "lengths_Å": {"Si101–O105": 1.77, "H106–O99": 1.39, "H100–H103": 1.02, "O105–H106": 1.06, "O99–H100": 1.19, "Si101–H103": 1.73}, "angles_deg": {"H106–O105–Si101": 113, "H103–Si101–O105": 81, "O105–H106–O99": 154, "H100–O99–H106": 79, "O99–H100–H103": 161, "Si101–H103–H100": 117}, "imaginary_wavenumber_per_cm": 918, "stiff_vibrations_per_cm": [1477, 1766, 1785, 2189, 2231, 2276, 3239], "bonded_neighbours_Å": {"O99": "H100 1.19, Si79 1.60", "H100": "O99 1.19", "Si101": "H102 1.47, H104 1.48, H103 1.73, O92 1.71, O105 1.77", "H103": "Si101 1.73", "O105": "H107 0.99, H106 1.06, Si101 1.77", "H106": "O105 1.06"}, "bader_charges_e": {"O99": -1.48, "H100": 0.48, "Si101": 3.02, "H103": -0.55, "O105": -1.42, "H106": 0.67}, "gap_eV": {"r²SCAN+rVV10": 5.12, "HSE06-D3(BJ)": 5.93}, "dipole_e_Å": -0.47}, {"state": "the path's end", "is": "a minimum", "energy_eV": -1.36, "lengths_Å": {"Si101–O105": 1.64, "H106–O99": 0.98, "H100–H103": 0.74, "O105–H106": 1.75, "O99–H100": 2.78, "Si101–H103": 3.88}, "stiff_vibrations_per_cm": [2251, 2289, 3423, 3486, 4407], "bonded_neighbours_Å": {"O99": "H106 0.98, Si79 1.60", "H100": "H103 0.74", "Si101": "H104 1.47, H102 1.48, O92 1.64, O105 1.64", "H103": "H100 0.74", "O105": "H107 0.98, Si101 1.64", "H106": "O99 0.98"}, "bader_charges_e": {"O99": -1.5, "H100": 0.02, "Si101": 3.1, "H103": -0.02, "O105": -1.48, "H106": 0.66}, "gap_eV": {"r²SCAN+rVV10": 6.24, "HSE06-D3(BJ)": 7.2}, "dipole_e_Å": -0.45}, {"state": "the surface after the step", "is": "a minimum", "lengths_Å": {"Si101–O105": 1.64, "H106–O99": 0.98, "O105–H106": 1.76}, "stiff_vibrations_per_cm": [2249, 2287, 3439, 3505], "bonded_neighbours_Å": {"O99": "H106 0.98, Si79 1.60", "Si101": "H104 1.47, H102 1.48, O92 1.64, O105 1.64", "O105": "H107 0.98, Si101 1.64", "H106": "O99 0.98"}, "bader_charges_e": {"O99": -1.5, "Si101": 3.1, "O105": -1.48, "H106": 0.66}, "gap_eV": {"r²SCAN+rVV10": 6.24, "HSE06-D3(BJ)": 7.21}, "band_edges_from_the_vacuum_eV": {"r²SCAN+rVV10": {"highest_filled": -8.06, "lowest_empty": -1.82}, "HSE06-D3(BJ)": {"highest_filled": -8.82, "lowest_empty": -1.6}}, "dipole_e_Å": -0.43}, {"state": "the leaving gas", "is": "a molecule of H₂", "lengths_Å": {"H100–H103": 0.74}, "stiff_vibrations_per_cm": [4429], "bonded_neighbours_Å": {"H100": "H103 0.74", "H103": "H100 0.74"}, "bader_charges_e": {"H100": 0.0, "H103": 0.0}, "homo_lumo_gap_eV": {"r²SCAN+rVV10": 10.91, "HSE06-D3(BJ)": 11.49}}]}, "structures": {"about": "Positions in Å of the reacting groups and the atoms that hold them, with the vacuum along +z. The slab is periodic in its plane, so two bonded atoms may be printed a cell apart. The minima and saddles are r²SCAN+rVV10's.", "the path's start": "Si79 11.22 6.56 14.87; O92 11.25 0.79 15.75; O99 11.28 5.28 15.86; H100 11.95 4.60 15.76; Si101 12.55 1.57 16.38; H102 12.51 1.59 17.85; H103 12.68 2.94 15.82; H104 13.76 0.84 15.92; O105 10.23 3.08 17.30; H106 10.25 3.99 16.97; H107 9.33 2.78 17.11", "the saddle": "Si79 11.24 6.58 14.94; O92 11.15 0.90 15.80; O99 11.35 5.40 16.02; H100 12.23 4.66 16.32; Si101 12.03 2.29 16.25; H102 12.66 1.79 17.47; H103 12.73 3.83 16.65; H104 12.80 2.46 14.99; O105 10.54 3.20 16.51; H106 10.63 4.24 16.30; H107 9.62 2.85 16.37", "the path's end": "Si79 11.31 6.41 14.93; O92 11.22 0.79 15.78; O99 11.79 5.22 15.88; H100 12.31 4.95 18.60; Si101 11.27 1.79 17.08; H102 10.77 1.04 18.25; H103 12.21 4.81 19.33; H104 12.65 2.28 17.25; O105 10.34 3.12 16.80; H106 11.18 4.52 16.18; H107 9.38 2.99 16.68"}, "run_times": ["search for the lowest product with the learned potential PET-MAD and D3(BJ), 2 runs (107 to 126 atoms): 387 to 707 s each on 16 vCPUs (AMD EPYC, Intel Xeon).", "first guesses at the step's saddles with the learned potential PET-MAD and D3(BJ), 2 runs (107 to 126 atoms): 275 to 683 s each on 16 vCPUs (AMD EPYC, Intel Xeon).", "relaxations with a learned potential, and not DFT, 3 runs (104 to 107 atoms): 37 to 88 s each on one shared H100.", "checks of the proposed structures with the learned potential PET-MAD and D3(BJ), 3 runs (107 to 126 atoms): 41 to 185 s each on 8 vCPUs (AMD EPYC, Intel Xeon).", "r²SCAN+rVV10 relaxation in our DFT code, with the learned potential PET-MAD choosing the steps, 15 runs (101 to 107 atoms): 34 to 80 s each on 16 vCPUs (AMD EPYC, Intel Xeon).", "r²SCAN+rVV10 single point in our DFT code, with a search for lower electronic states, 18 runs (101 to 107 atoms): 35 to 154 s each on 16 vCPUs (AMD EPYC, Intel Xeon).", "r²SCAN+rVV10 relaxation of a molecule in our DFT code, with the learned potential PET-MAD choosing the steps, 3 runs (2 to 25 atoms): 12 to 45 s each on 8 vCPUs (AMD EPYC).", "r²SCAN+rVV10 single point of a molecule in our DFT code, with a search for lower electronic states, 3 runs (2 to 25 atoms): 15 to 52 s each on 8 vCPUs (AMD EPYC).", "search for the step's paths with the learned potential PET-MAD and D3(BJ) (107 atoms): 3,105 s on 16 vCPUs (AMD EPYC).", "searches for saddles and their ends with a learned potential, and not DFT, 3 runs (107 atoms): 36 to 180 s each on one shared H100.", "turning groups about their bonds, with no energies: 3 s on 4 vCPUs (Intel Xeon).", "r²SCAN+rVV10 search for saddles and their ends in our DFT code, with the learned potential PET-MAD choosing the steps (107 atoms): 635 s on 16 vCPUs (AMD EPYC).", "rev-vdW-DF2 single point of a molecule in our DFT code, with a search for lower electronic states, 2 runs (2 to 3 atoms): 11 to 19 s each on 8 vCPUs (AMD EPYC).", "RPBE single point of a molecule in our DFT code, with a search for lower electronic states, 2 runs (2 to 3 atoms): 6 to 7 s each on 8 vCPUs (AMD EPYC).", "HSE06-D3(BJ) single point of a molecule in our DFT code, with a search for lower electronic states, 2 runs (2 to 3 atoms): 12 s each on 8 vCPUs (AMD EPYC).", "ωB97M-V single point of a molecule in our DFT code, with a search for lower electronic states, 2 runs (2 to 3 atoms): 34 to 35 s each on 8 vCPUs (AMD EPYC).", "rev-vdW-DF2 single point in our DFT code, with a search for lower electronic states (104 atoms): 36 s on 16 vCPUs (AMD EPYC).", "RPBE single point in our DFT code, with a search for lower electronic states (104 atoms): 25 s on 16 vCPUs (AMD EPYC).", "HSE06-D3(BJ) single point in our DFT code, with a search for lower electronic states (104 atoms): 13 s on one H200.", "ωB97M-V single point in our DFT code, with a search for lower electronic states (104 atoms): 21 s on one H200.", "rev-vdW-DF2 single points on 4 structures in our DFT code, with a search for lower electronic states (107 atoms): 156 s on 16 vCPUs (Intel Xeon).", "RPBE single points on 4 structures in our DFT code, with a search for lower electronic states (107 atoms): 92 s on 16 vCPUs (AMD EPYC).", "HSE06-D3(BJ) single points on 4 structures in our DFT code, with a search for lower electronic states (107 atoms): 48 s on one H200.", "ωB97M-V single points on 4 structures in our DFT code, with a search for lower electronic states (107 atoms): 96 s on one H200.", "r²SCAN+rVV10 force constants by finite differences in our DFT code, 5 runs (104 to 107 atoms): 406 to 643 s each on 16 vCPUs (AMD EPYC, Intel Xeon).", "r²SCAN+rVV10 force constants by finite differences in our DFT code, 2 runs (2 to 3 atoms): 32 to 35 s each on 8 vCPUs (AMD EPYC).", "single points of a molecule or a capped cluster in HSE06-D3(BJ), ωB97M-V, r²SCAN+rVV10, in a triple-zeta basis, in our DFT code, 7 runs (2 to 15 atoms): 4 to 11 s each on 8 vCPUs (AMD EPYC).", "CCSD(T) of a molecule or a capped cluster in a triple-zeta basis, with MP2 in a quadruple-zeta one, in our DFT code, 7 runs (2 to 15 atoms): 4 to 71 s each on 8 vCPUs (AMD EPYC)."]}